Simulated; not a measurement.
{"formula": "CaHgUBr6", "space_group": "P-31c", "property": "band gap", "method": {"name": "HSE06, without phonons or spin–orbit coupling", "program": "dft", "known_error": "We have no test on such magnets, and in our tests on four magnetic dioxides of actinides HSE06 missed the measured gap by 0.3 eV on average."}, "notes": ["The least direct gap is taken within one spin.", "Spin–orbit coupling, which is left out, splits a partly filled f shell, and may change this gap markedly.", "The remaining notes are on the crystal's structure and ground state.", "A partly filled 5f shell has several states in r²SCAN, and a calculation can end in one that is up to 0.1 eV per atom above the lowest, with another gap and another ranking of the magnetic orders.", "The ground state's moments on uranium are the spins alone, without the orbital moments that spin–orbit coupling brings. The real moments on uranium, and their order, may be quite different, or they may vanish.", "r²SCAN puts the filled 5f levels of uranium too high and the empty ones too low, so the real gap may be much wider than r²SCAN's, as it was by 1.5 to 2 eV in our tests of three dioxides.", "r²SCAN+rVV10 can choose the wrong magnetic order, or give one to a crystal that really has none."], "caution": "Some of these results are doubtful; see the notes after them.", "structure": {"cell": {"a": 7.259, "c": 16.152}, "sites": [["Ca", "2c", "1/3", "2/3", 0.25], ["Hg", "2b", 0, 0, 0], ["U", "2d", "2/3", "1/3", 0.25], ["Br", "12i", 0.0103, 0.3679, 0.6489]], "relaxed_in": "r²SCAN+rVV10", "starting_structure": "a calculated one from the Alexandria database"}, "values": {"band_gap_eV": 1.73, "gap_type": "indirect", "valence_top_at": "Γ", "conduction_bottom_at": "M", "least_direct_gap_eV": 1.85, "least_direct_gap_at": "Γ", "band_gap_with_spin_orbit_eV": null}, "ground_state": {"method": "r²SCAN+rVV10", "program": "dft", "energy_above_hull_meV_per_atom": 95, "band_gap_eV": 0.65, "band_gap_with_spin_orbit_eV": 0.48, "magnetic_order": "ferromagnetic", "kind_of_order_is_decided_in_this_method": false}, "notes_on_the_results": {"notes": ["Both edges belong to the majority spin.", "HSE06's state is the lower of two that were found with the d or f orbitals filled differently, by 85 meV per atom.", "HSE06 with spin–orbit coupling isn't set up here for magnets. The change that the coupling makes in r²SCAN+rVV10 would leave a gap of 1.56 eV, but what it does to this partly filled shell there needn't hold in HSE06.", "The remaining notes are on the crystal's structure and ground state.", "The crystal's strongest bonds, judged by their lengths, formed layers before its relaxation, and now form a three-dimensional network.", "The magnetic order is undecided, since the lowest states are too close to rank with confidence. The spins lie 7.3 Å or more apart and hardly couple, so they would be paramagnetic at all but the lowest temperatures.", "The gap depends on the order: in r²SCAN+rVV10 and on the same k-points, another state, with opposed spins and no net moment, has a gap that is 0.10 eV wider.", "A run with spin–orbit coupling can settle in several states, so it was started both afresh and from the saved density of a run without the coupling. The start from the density gives the values with the coupling, since it ended 145 meV per uranium atom below the fresh start, which had a gap of 0.18 eV. These starts can't rule out a still lower state. Each run that read the density was on the DFT code, and its time includes a repeat of the run that saved it."]}, "run_times": {"this_property": ["HSE06 single point with band energies (18 atoms, 12 k-points, bands at 2 k-points, spin-polarised): 10 min on 16 vCPUs (Intel Xeon).", "HSE06 single point with band energies (18 atoms, 12 k-points, bands at 2 k-points, spin-polarised): 3.3 min on 32 vCPUs (Intel Xeon).", "PBEsol+U single point, 2 runs (18 atoms, 4 k-points, spin-polarised): 15 to 27 s each on 4 vCPUs (Intel Xeon).", "PBEsol+U search for the lowest filling of the orbitals (18 atoms, 4 k-points, spin-polarised, light settings): 69 s on 4 vCPUs (Intel Xeon).", "Together these used 4.6 vCPU-hours."]}}